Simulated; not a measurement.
{"formula": "CaMn3(CO3)4", "space_group": "R32", "property": "altermagnetism and spin splitting", "method": {"name": "r²SCAN+U (U = 1.7 eV on Mn)", "program": "dft", "known_error": "Its classing of a given order agreed with a second analysis for all 137 antiferromagnets in our tests, so it is as sure as the calculated order and structure."}, "notes": ["These values belong to the calculated collinear order, which may well not be the real one, and another order would have others.", "The remaining notes are on the crystal's structure and ground state.", "In our tests on oxides of divalent Mn or Ni, the gap in r²SCAN with a U was mostly too narrow, by up to 1.8 eV.", "r²SCAN+U can choose the wrong magnetic order, or give one to a crystal that really has none."], "structure": {"cell": {"a": 9.734, "c": 8.09}, "sites": [["Ca", "3a", 0, 0, 0], ["Mn", "9d", 0.534, 0, 0], ["C", "3b", 0, 0, 0.5], ["C", "9e", 0.4629, 0, 0.5], ["O", "9e", 0.5949, 0, 0.5], ["O", "9e", 0.868, 0, 0.5], ["O", "18f", -0.0008, 0.2003, 0.8244]], "relaxed_in": "r²SCAN+U (U = 1.7 eV on Mn)", "starting_structure": "a calculated one from the Alexandria database"}, "values": {"is_altermagnet": false, "largest_spin_moment_within_a_sphere_μB": 4.25}, "ground_state": {"method": "r²SCAN+U", "program": "dft", "energy_above_hull_meV_per_atom": 15, "magnetic_order": "antiferromagnetic"}, "notes_on_the_results": {"notes": ["In the calculated order, spins are parallel out to 3.50 Å, and opposed in 2/3 of the Mn–Mn pairs at 4.33 Å and in 2/3 at 4.90 Å. The real crystal's pattern can be another.", "It isn't an altermagnet, since a translation takes one spin's atoms to the other's, which makes the two spins' bands the same at every k-point. None of the orders that were searched is one."]}}